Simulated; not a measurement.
{"formula": "V4Cr2Ga", "space_group": "R-3m", "property": "optical response and colour of a metal", "method": {"name": "r²SCAN", "program": "dft", "known_error": "In our tests on 21 metals, its reflectance near 633 nm missed the measured one by 4 percentage points in the median, but by 19 to 28 in copper, TiN and AuAl₂, and in an earlier test by 38 in VN."}, "notes": ["The spectrum is that of independent particles, without local fields or spin–orbit coupling. The free electrons' damping isn't calculated, but taken as 0.1 eV. The transitions between bands are smeared by 0.1 eV, and their lifetimes, which would smooth peaks and dips, are left out.", "A reflectance is a flat surface's at normal incidence, and the colour is that of its mirror reflection in daylight. They and ε are means over polarisations. The film is free-standing and has that mean ε, and the sunlight is AM1.5G. The sphere is far smaller than the wavelength, and a value for a range is a mean over photon energy. The dip is the lowest clear local minimum from 390 to 750 nm, and its place is only rough.", "These are the figures of the magnetic order that is given, and can change much with that order. The plasma energy and colour can be far off if the moments are false.", "The lowest plasmon is taken as the first energy at which ε₁ rises through zero with an ε₂ under 2, or under 5 if that zero is sharp. The strongest peak of energy loss can lie far higher. Over 8 eV ε₁ often grazes zero, so the plasmon can be many eV wide, and another zero could have counted. Its energy hasn't been tested against measurement.", "The remaining notes are on the crystal's structure and ground state.", "r²SCAN puts the magnetic metals Cr, Fe and Co too low in energy beside many of their compounds, so one that has been made can seem unstable, most of all where that element is among its competing phases.", "r²SCAN can give a metal moments that are too large, or that the real one lacks, and can choose the wrong order."], "values": {"unscreened_plasma_energy_of_free_electrons_eV": 1.96, "least_unscreened_plasma_energy_over_polarisations_eV": 1.77, "polarisation_of_plasmon_and_onset": "along c", "lowest_plasmon_eV": 16.48, "interband_onset_eV": null, "reflectance_percent": {"450 nm": 55, "550 nm": 55, "633 nm": 54, "650 nm": 53}, "permittivity_at_633_nm": {"ε1": 11, "ε2": 26}, "dip_in_reflectance": {"wavelength_nm": 720, "reflectance_percent": 53}, "interband_ε2": {"0.5 eV": 57, "0.75 eV": 55, "1 eV": 46, "1.25 eV": 34, "1.5 eV": 26, "2 eV": 26, "3 eV": 25, "5 eV": 9.8}, "colour_CIELAB": {"L*": 79, "a*": -2, "b*": 0, "C*": 2}, "sunlight_absorbed_by_an_opaque_piece_percent": 43, "daylight_through_a_10_nm_film_percent": 15, "width_of_hyperbolic_range_eV": 0.0, "absorption_of_a_small_sphere_in_water_um2_per_um3": {"400 to 700 nm": 8.9, "700 to 1350 nm": 4.0}, "mean_interband_ε2_from_800_to_2500_nm": 43}, "structure": {"cell": {"a": 4.262, "c": 18.062}, "sites": [["V", "6c", 0, 0, 0.2844], ["V", "6c", 0, 0, 0.4262], ["Cr", "6c", 0, 0, 0.1449], ["Ga", "3a", 0, 0, 0]], "relaxed_in": "r²SCAN", "starting_structure": "a calculated one from the Alexandria database"}, "ground_state": {"method": "r²SCAN", "program": "dft", "energy_above_hull_meV_per_atom": 127, "magnetic_order": "antiferromagnetic"}, "notes_on_the_results": {"notes": ["The free electrons' plasma energy is 1.96 eV (1.8 across c and 2.3 along c). The plasmon is given for light polarised along c, where the crystal conducts best. That polarisation's ε₁ first rises through zero at 0.27 eV, but with an ε₂ of 96 that is too damped to count as a plasmon. The lowest zero that is sharp, or has little loss, is the plasmon at 16.48 eV.", "Up to 8 eV, the mean ε₂ of the transitions between bands has a local peak of 5.1 at 7.1 eV. For light polarised along c, the ε₂ of the transitions between bands is already over 1 at 0.3 eV, the lowest energy that is looked at, so no onset is given. A clear window, in which it stays under 1 just above the plasmon, is looked for only where the plasmon lies under 5 eV.", "The absorption of a small sphere of it in water has no strong, clear peak between 0.5 and 5 eV, but rises to 50 μm² per μm³ by 5 eV. The sphere's plasmon needs ε₁ near −3.5 and a small ε₂.", "From 2.99 eV to 3.48 eV, ε₁ is negative for one polarisation and positive for another, and that is the widest of several such stretches. But to count as hyperbolic it has to be larger in size than ε₂ in both, and no such range is 0.05 eV wide. Within that stretch it comes nearest at 3.36 eV, where ε is −3.4 + 21i across c and 2.5 + 25i along c."]}, "run_times": {"this_property": ["r²SCAN single point with independent-particle optics (7 atoms, 1,323 k-points, 108 bands, k·p interpolation between the k-points, spin-polarised): 1.9 min on 16 vCPUs (Intel Xeon)."]}}